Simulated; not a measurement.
{"formula": "Ag2ZnSnS4", "space_group": "I-42m", "property": "point defect", "of": {"defect": "Ag vacancy"}, "method": {"name": "DD-RSH-CAM supercell at one k-point, with the atoms held where r²SCAN left them after a search in PBEsol, and corrected for its size", "program": "VASP 6.6.1, with our DFT code for the band gap and the permittivities, and pydefect 0.10.1 for the correction", "known_error": "This sort of defect wasn't checked systematically, but donors' levels deeper than 0.1 eV were 0.4 eV from measured ones on average, and anion vacancies' 0.2 eV."}, "notes": ["Charges from +1 to −1 were calculated, in a supercell of 48 atoms whose images lie 10.6 Å apart. There, at one mean-value k-point, away from Γ, VASP relaxed eight defect structures with PBEsol, and then, with r²SCAN, the best at each charge that the defect held. A relaxation stops, often at its first step in the second functional, once it is predicted to gain under 4 meV more in the first or 8 meV in the second, and that gain is counted. One that runs out of steps may have up to 50 meV left. The size correction (after Kumagai and Oba) uses a static permittivity of 8.8 to 10.3 by axis.", "VASP then ran DD-RSH-CAM on four of the defect's structures and on the perfect cell, with the atoms held. Those are the states that were stable in r²SCAN or might become so, and the hybrid hasn't tested any other charge. The valence-band top is the perfect cell's highest level, moved by r²SCAN's step from its k-point to the true top, and the gap of 1.8 eV is DD-RSH-CAM's by our DFT code. These values leave out spin–orbit coupling, which narrows the ground state's gap by 0.02 eV. DD-RSH-CAM's share of exact exchange falls from 100% at short range to 14% at long range, which is the inverse of the crystal's electronic permittivity, and is half way between at 0.4 Å.", "The remaining notes are on the crystal's structure and ground state.", "A real form can lie above another if it is made at high pressure or temperature. DFT can also misrank two forms, as r²SCAN puts rutile above anatase, and hcp Co above bcc.", "r²SCAN puts Cu's and Ag's filled d levels too high, so such a compound's gap is typically 0.6 to 1.1 eV too narrow, and can close."], "caution": "Some of these results are doubtful; see the notes after them.", "structure": {"cell": {"a": 5.482, "c": 12.202}, "sites": [["Ag", "4d", 0, 0.5, 0.25], ["Zn", "2a", 0, 0, 0], ["Sn", "2b", 0, 0, 0.5], ["S", "8i", 0.2442, 0.2442, 0.1145]], "relaxed_in": "r²SCAN", "starting_structure": "a calculated one from the Materials Project"}, "values": {"host_band_gap_eV": 1.77, "stable_charges": [1, -1], "further_charges_may_be_stable": true, "transition_levels": [{"charges": "+1/-1", "above_valence_band_eV": 0.4, "below_conduction_band_eV": 1.38}]}, "ground_state": {"method": "r²SCAN", "program": "our DFT code", "energy_above_hull_meV_per_atom": 20, "magnetic_order": "none"}, "notes_on_the_results": {"notes": ["As the Fermi level rises through the gap, the defect's charge goes from +1 to −1. (+1/−1) lies 0.40 eV above the valence-band top and 1.38 eV below the conduction-band bottom. It takes more than one electron at once (negative U), and there the charge 0 lies 0.30 eV higher by a hydrogen-like estimate.", "Counting from the valence-band top, the study from r²SCAN's energies, in HSE06's gap of 1.3 eV, has (+1/0) at 0.00 eV; (0/−1) shallow, about 0.097 eV from the valence-band top by a hydrogen-like model. That puts (+1/0) 1.34 eV below HSE06's conduction-band bottom.", "At a charge of −1, its 4 nearest S (at first 2.55 Å away) move about 0.15 Å inwards. At a charge of +1, its 4 nearest S (at first 2.55 Å away) move by 0.1 to 0.5 Å inwards.", "A charge of 0 came out stable in r²SCAN, and here its energy is only an estimate, so the level that skips it may be false.", "The remaining notes are on the crystal's structure and ground state.", "The crystal lies 20 meV per atom above another structure of this formula, one from Alexandria in space group I-4."]}, "run_times": {"this_property": ["Our DFT code, r²SCAN DFPT permittivity and Born charges with their ground state (8 atoms, 200 k-points, 600-point k-mesh for the density and further k-points of its own for the field's response): 2.7 min on 4 vCPUs (AMD EPYC 9R45).", "Our DFT code, RPA@r²SCAN dielectric matrix at one q-point with its ground state (8 atoms, 4 k-points, 765 empty bands, 150 eV screening cutoff): 13 s on 16 vCPUs (AMD EPYC).", "Our DFT code, DD-RSH-CAM single point (8 atoms, 75 k-points): 32 s on 16 vCPUs (AMD EPYC).", "Our DFT code, DD-RSH-CAM's screened stand-in single point with band energies (8 atoms, 75 k-points, bands at 1 k-point): 46 s on 16 vCPUs (AMD EPYC).", "Our DFT code, HSE06 single point with band energies (8 atoms, 75 k-points, bands at 1 k-point): 33 s on 16 vCPUs (AMD EPYC).", "Our DFT code, r²SCAN single point with band energies (8 atoms, 147 k-points, bands at 4 k-points): 6 s on 4 vCPUs (AMD EPYC).", "Our DFT code, r²SCAN DFPT Γ-point phonons, permittivity and Born charges with their ground state (8 atoms, 200 k-points, 600-point k-mesh for the density and further k-points of its own for the field's response): 5.3 min on 4 vCPUs (Intel Xeon 6975P-C).", "pydefect, finite-size charge corrections, 12 runs: 1 to 4 s each on 4 vCPUs (AMD EPYC), summing to 28 s.", "Its runs, timed or not, include those on the perfect crystal, and the semilocal search for the defect's structures."]}}